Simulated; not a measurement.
{"formula": "CsRbWS4", "space_group": "P2_1/m", "property": "band gap", "method": {"name": "HSE06, without phonons or spin–orbit coupling, but for the values that name the coupling", "program": "dft", "known_error": "In our tests on 150 semiconductors to which it gave 1 to 4 eV, HSE06 missed the measured gap by 0.3 eV on average, and was up to about 1 eV too narrow in ionic ones."}, "notes": ["The change that spin–orbit coupling makes to the gap is from HSE06 made self-consistent with it.", "Coordinates of k are in the reciprocal axes of the conventional cell."], "values": {"band_gap_eV": 3.0, "gap_type": "indirect, but nearly direct", "valence_top_at": "zone-boundary point k = (0.5, 0, 0)", "conduction_bottom_at": "zone-boundary point k = (0.5, 0, −0.5)", "least_direct_gap_eV": 3.02, "least_direct_gap_at": "zone-boundary point k = (0.5, 0, −0.5)", "band_gap_with_spin_orbit_eV": 2.99, "least_direct_gap_with_spin_orbit_eV": 3.01}, "structure": {"cell": {"a": 6.677, "b": 7.062, "c": 10.007, "beta": 111.05}, "sites": [["Cs", "2e", 0.1163, 0.25, 0.3883], ["Rb", "2e", 0.2972, 0.25, 0.9892], ["W", "2e", 0.6596, 0.25, 0.7727], ["S", "2e", 0.8137, 0.25, 0.0086], ["S", "2e", 0.9044, 0.25, 0.674], ["S", "4f", 0.4567, -0.001, 0.7049]], "relaxed_in": "r²SCAN+rVV10", "starting_structure": "a calculated one from the Alexandria database"}, "ground_state": {"method": "r²SCAN+rVV10", "program": "dft", "energy_above_hull_meV_per_atom": 5, "band_gap_eV": 2.41, "band_gap_with_spin_orbit_eV": 2.39, "magnetic_order": "none"}, "run_times": {"this_property": ["HSE06 single point with band energies, 2 runs (14 atoms): 9 s (12 k-points, bands at 3 k-points) and 12 s (24 k-points, bands at 6 k-points) on 16 vCPUs (AMD EPYC).", "HSE06+SOC single point with band energies (14 atoms, 12 k-points, bands at 3 k-points): 49 s on 16 vCPUs (AMD EPYC).", "Together these used 19 vCPU-minutes."]}}